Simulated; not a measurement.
{"formula": "Rb3La2PuO6", "space_group": "C2/m", "property": "relaxed structure and formation energy", "method": {"name": "r²SCAN+U (U = 1 eV on Pu)", "program": "dft", "known_error": "On 18 oxides and halides of Np and Pu in our tests, each left out of the fit of its elements' energies, it missed measured formation enthalpies by 0.04 eV per atom on average, but, partly against estimated enthalpies, it put some halides 0.05 to 0.27 too low."}, "notes": ["A learned potential took the relaxation's first steps, and DFT finished it. No distortion of lower symmetry was looked for, except any that an order of spins or orbitals brings, so the crystal may be unstable against one.", "The values with spin–orbit coupling rest on a further run, with no atom moved and the spins started along c. All the others leave it out.", "The hull is built from a list of measured and predicted phases of these elements, in the same method. Most of those were relaxed by a learned potential and then loosely by DFT, which in a few left the potential's cell as it was.", "The energies of the metals with a U, and of O₂, F₂ and Cl₂, each have a shift that is fitted to measured formation enthalpies.", "The density takes Pu's mass number as 244.", "A label such as Rb1 counts that element's sites, in the structure's order.", "The formation energy is relative to bcc Rb, double hcp La, Pu's fitted energy and O₂'s fitted energy.", "Our list of phases has no other structure of this formula, so none was compared.", "The moments on plutonium are the spins alone, without the orbital moment, which opposes the spin and is usually as large or larger. The real moments on plutonium, and their order, may be quite different, or they may vanish. With five 5f electrons plutonium's real moment is about 1 μB at most, and with six it is zero, so a larger spin here doesn't mean a larger real moment.", "Plutonium has no stable isotope, so this crystal is radioactive.", "Its gap is called direct or indirect in the zone of the magnetic cell, which is twice as large as the crystal's primitive cell and folds its bands.", "The formation energy isn't corrected for spin–orbit coupling.", "In our tests on NpO₂ and PuO₂, the gap in r²SCAN+U was 0.9 to 1.4 eV too narrow (against the measured gaps in McCleskey et al., J. Appl. Phys. 113, 013515, 2013).", "With spin–orbit coupling a gap in r²SCAN+U is usually too narrow, so it needn't be nearer the real one than the gap without.", "r²SCAN+U can choose the wrong magnetic order, or give one to a crystal that really has none."], "caution": "Some of these results are doubtful; see the notes after them.", "structure": {"cell": {"a": 6.423, "b": 11.087, "c": 6.874, "beta": 108.27}, "sites": [["Rb", "2a", 0, 0, 0], ["Rb", "4g", 0, 0.334, 0], ["La", "4h", 0, 0.1665, 0.5], ["Pu", "2d", 0, 0.5, 0.5], ["O", "4i", 0.2329, 0, 0.6826], ["O", "8j", 0.224, 0.3369, 0.6813]], "relaxed_in": "r²SCAN+U (U = 1 eV on Pu)", "before_relaxation": {"source": "a calculated one from the Alexandria database", "space_group": "C2/m", "cell": {"a": 6.425, "b": 11.129, "c": 6.926, "beta": 108.01}, "sites": [["Rb", "2a", 0, 0, 0], ["Rb", "4g", 0, 0.3344, 0], ["La", "4h", 0, 0.1667, 0.5], ["Pu", "2d", 0, 0.5, 0.5], ["O", "4i", 0.236, 0, 0.6795], ["O", "8j", 0.2217, 0.3381, 0.6794]]}}, "values": {"formation_energy_eV_per_atom": -2.85, "energy_above_hull_meV_per_atom": 0, "band_gap_eV": 1.49, "gap_is_direct": false, "least_direct_gap_eV": 1.51, "density_g_per_cm3": 6.25, "volume_Å3_per_atom": 19.37, "magnetic_order": "antiferromagnetic", "kind_of_order_is_decided_in_this_method": true, "net_moment_μB_per_formula_unit": 0.0, "band_gap_with_spin_orbit_eV": 1.25, "dimensions_of_bonding": 3, "is_polar": false, "nearest_neighbours_Å": {"Pu–O": 2.4, "La–O": 2.46, "Rb–O": 2.96}, "neighbours": {"Rb1": "6 O (4 at 2.96 and 2 at 3.01 Å) [RbO₆ octahedron, angles 75 to 105°]", "Rb2": "6 O (2 at 2.96, 2 at 2.97 and 2 at 3.02 Å) [RbO₆ octahedron, angles 76 to 104°]", "La": "6 O (4 at 2.46 and 2 at 2.47 Å) [LaO₆ octahedron, angles 80 to 99°]", "Pu": "6 O (4 at 2.40 and 2 at 2.42 Å) [PuO₆ octahedron, angles 82 to 98°]", "O1": "1 Pu at 2.42 Å, 2 La at 2.46 Å and 3 Rb (2 at 2.96 and 1 at 3.01 Å)", "O2": "1 Pu at 2.40 Å, 2 La at 2.46 and 2.47 Å and 3 Rb (1 at 2.96, 1 at 2.97 and 1 at 3.02 Å)"}, "shortest_distances_of_other_pairs_Å": {"Rb–Rb": 3.68, "La–La": 3.69, "La–Pu": 3.7, "Rb–Pu": 3.9, "Rb–La": 3.9}, "lowest_mixture_of_other_formulas": [{"formula": "RbLaO2", "space_group": "R-3m", "share_of_atoms": 0.667, "formation_energy_eV_per_atom": -2.901, "structure_is_from": "the Materials Project"}, {"formula": "RbPu2O4", "space_group": "Pnma", "share_of_atoms": 0.292, "formation_energy_eV_per_atom": -3.103, "structure_is_by_analogy": true}, {"formula": "Rb", "share_of_atoms": 0.042}], "energy_above_that_mixture_meV_per_atom": -10}, "notes_on_the_results": {"notes": ["The lowest orders that were compared lie within 1 meV per magnetic atom of each other, so in this method the crystal would order only below about 10 K, if at all, unless other pairs of spins couple more strongly.", "Through its 6 O, La shares edges with 3 La and 3 Pu. Through its 6 O, Pu shares edges with 6 La. That count leaves out Rb.", "Occupations of the f shells' natural orbitals, out of 1 for each spin, with U = 1 eV on Pu: Pu, majority 0.99 × 3, 0.98 × 2, 0.09, 0.06 and minority 0.06, 0.04 × 2, 0.02 × 3, 0.00. These 5f orbitals are found without spin–orbit coupling, which would mix them, so the real states are combinations of them.", "The electrons with a U may settle in several states, and this is the lowest that a search found in this cell."]}, "run_times": {"relaxation_and_ground_state": ["The learned potential PET-OMat, first guess at the structure, which DFT may not use (12 atoms): 7 s on 4 vCPUs (Intel Xeon).", "r²SCAN+U single point, 10 runs (spin-polarised): from 23 s (12 atoms, 3×3×3 k-mesh, light settings) to 1.7 min (24 atoms, 12 k-points, light settings) on 4 vCPUs (Intel Xeon), summing to 10 min.", "r²SCAN+U single point, 7 runs (spin-polarised): from 19 s (24 atoms, 18 k-points, light settings) to 2.0 min (24 atoms, 96 k-points) on 16 vCPUs (Intel Xeon), summing to 4.8 min.", "r²SCAN+U search for the lowest filling of the orbitals, 2 runs (spin-polarised, light settings): 23 s (12 atoms, 18 k-points) and 75 s (24 atoms, 8 k-points) on 4 vCPUs (Intel Xeon).", "r²SCAN+U relaxation (12 atoms, 36 k-points, spin-polarised, 7 steps): 55 s on 16 vCPUs (Intel Xeon).", "r²SCAN+U single point with band energies, 4 runs (24 atoms, spin-polarised): from 20 s (18 k-points, bands at 11 k-points) to 2.5 min (96 k-points, bands at 109 k-points) on 16 vCPUs, summing to 5.7 min.", "r²SCAN+U+SOC single point with band energies (24 atoms, 18 k-points, bands at 11 k-points): 7.1 min on 16 vCPUs (Intel Xeon).", "r²SCAN+U+SOC single point with band energies (24 atoms, 18 k-points, with a search for the band edges over many further k-points): 52 min on 32 vCPUs (Intel Xeon).", "Together these used 33 vCPU-hours."]}}